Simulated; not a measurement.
{"material": "amorphous SiO₂/largely crystalline HfO₂ with an oxide layer of 75% U and 25% Te", "family": "dipole layers between amorphous silica and largely crystalline hafnia", "design": {"dopant": "Te", "codopant": "U", "share": 75}, "added_cations_1e14_per_cm2": {"Te": 1.81, "U": 5.44}, "method": "Learned potentials made this structure. NEP89 quenched the two films, and PET-MAD relaxed them, and then, with every mass set to 25 u, melted the middle of the stack at 5000 K, held it at 3200 K for 4.5 ps, cooled it to 1400 K in 9 ps and then to 100 K, and relaxed it. r²SCAN in our DFT code at 500 eV (PAW, Γ point, dipole correction) then relaxed it for up to 12 steps, towards 0.12 eV/Å. Atoms tagged 0 stayed where the potentials put them, and those tagged 2 moved as one body. The undoped stacks' and crystalline oxides' values were calculated beforehand in our DFT code, with the same PAW files. A threshold shift is the vacuum step of a blank, which is the same stack with a layer of HfO₂, less this stack's.", "check_against_measurements": {"summary": "This method missed its check against measured shifts twice. At first, against the stack with no layer, only three of La, Al, Y, Mg and Sc had the right sign, where four were asked. The blank was brought in after that, and Ti, Ta, Sr and three lanthanides were tried, the last with Y standing in for them in the melt. Differences between layers were then 0.32 V off (root mean square), where 0.25 was allowed and predicting no change gives 0.44. Against the blank, ten of the 11 shifts were too negative, and two of the three measured as positive weren't reproduced. The most negative shift was about twice the largest reported for it, and for the four new elements with negative measured shifts, differences were no better than predicting none. So the check supports a large change's direction, and not its size. Most measured doses are unknown, and two values are inferred from abstracts. The other elements, and the gap, thickness and energy, are unchecked.", "properties": {"threshold shift": {"bar": "missed, with differences between layers 0.32 V off, where 0.25 was allowed and predicting no change gives 0.44, and two of three measured positive shifts not reproduced", "least_change_taken_as_resolved": "0.75 V"}}}, "limits": "There is no silicon channel, gate metal or fixed charge, and the layer was put at the interface by hand. The potentials have no explicit long-range electrostatics. PET-MAD's energies favour large dipoles more than r²SCAN's do, so it probably exaggerates differences between layers. The slab's free faces can set its gap. The melt's height is fixed by an assumed volume for each oxide, which the added thickness mostly repeats.", "zero_of_the_shifts": "The blank only adds HfO₂ to HfO₂, which should shift nothing, yet its vacuum step lies 0.26 ± 0.05 V from that of the stack with no layer, for an unknown cause. So the zero of these shifts is unsure by about that much, and those from the blank were mostly more negative than the measured ones.", "cells": 121, "threshold_shift_V": {"mean": -0.305, "standard_error": 0.071}, "added_thickness_angstrom": {"mean": 4.033, "standard_error": 0.028}, "slab_gap_r2SCAN_plus_HSE06_opening_eV": {"mean": 2.669, "standard_error": 0.088}, "energy_per_cation_from_crystalline_oxide_eV": {"mean": 0.142, "standard_error": 0.036}, "single_cells_shifts_V": [0.22, -2.44, 0.22, 0.05, -1.39, 0.65, -0.79, -0.73, -0.65, -0.3, -0.09, -0.5, -0.1, -0.96, -0.78, -0.61, -0.8, 0.6, 0.82, -1.34, -1.09, 0.52, 0.29, -0.62, 0.37, -0.78, -1.27, 0.64, 0.71, -0.66, -0.07, 1.65, 0.56, -0.43, -0.32, 1.01, 0.92, -0.51, 0.17, 0.45, -0.52, -0.32, 0.24, -2.04, -1.64, -0.49, -1.0, -1.04, 0.03, -1.36, -0.67, 0.97, -0.82, 0.0, -0.66, -0.15, -1.31, 0.3, 0.89, -0.7, -0.16, -1.39, -1.09, 0.96, -0.54, -0.34, -0.35, -0.28, 0.8, 0.68, -0.2, -1.15, -1.86, 0.3, -0.43, -0.01, -0.58, -0.09, 0.29, -0.2, -0.52, 0.12, -0.77, 0.67, -0.85, 0.67, -1.04, 0.84, -0.22, 0.12, 0.04, -1.35, 0.13, -0.28, 0.18, -1.49, -1.65, 0.44, -0.34, -0.62, 0.25, 0.8, -0.44, 0.48, -1.68, 0.58, 0.23, 0.44, -1.73, -0.46, -0.21, -0.32, 0.33, -1.32, -0.12, 0.9, -0.82, -0.75, -1.53, -1.85, -0.33], "report": "Means over 121 cells, each ± its standard error. Learned potentials melted, quenched and relaxed them, and r²SCAN relaxed their middles further.\nLeft out: 6 because the gap was under 0.2 eV; 1 because an atom of the melt reached an outer face.\nThreshold shift from the blank: −0.30 ± 0.07 V. Single cells scatter by 0.78 V, with quartiles of −0.78, −0.32 and +0.29 V.\nThat is a dipole of −0.11 ± 0.03 D for each added cation, counted positive where the hafnia's side is positive.\nFrom the stack with no layer, the shift would be −0.03 ± 0.08 V. The check against measurements didn't settle which zero is better.\nFormal ionic charges on the same atoms, with no electronic screening, would give −1.24 ± 0.55 V from the blank.\nIn 4 of the cells, HSE06 at fixed atoms moves the shift by −0.07 ± 0.05 V. That isn't included.\nNo measured shift was compared for Te.\nNo measured shift was compared for U.\nTe: effective coordination number 3.2, with Te–O bonds of 1.92 Å. Of its oxygens, 27% also bind Si and 50% Hf. Its depths have a standard deviation of 2.6 Å.\nU: effective coordination number 4.3, with U–O bonds of 2.00 Å. Of its oxygens, 20% also bind Si and 48% Hf. Its depths have a standard deviation of 2.0 Å.\nAgainst the stack with no layer, Si–O–Si bridges change by −0.9 ± 0.2 a cell, and oxygens on just one Si by +1.9 ± 0.4. Against the blank, whose HfO₂ itself opens about two bridges, they change by +1.1 ± 0.2 and −2.2 ± 0.4.\nThickness added to the stack with no layer: +4.03 ± 0.03 Å. The melt was held 3.88 Å taller, by an assumed 53.5 Å³ for each added cation with its oxygen, so this thickness mostly repeats an input.\nGap of the whole slab: 2.67 ± 0.09 eV, against 5.09 in the blank. It is r²SCAN's mean of 1.42 eV, plus the 1.25 eV that HSE06 adds in 4 of the cells.\nIn r²SCAN the highest filled state lies 87% on O, 6% on U, with 32% in the two unmelted outer layers. In r²SCAN the lowest empty state lies 89% on U, 10% on O, with 0% in the two unmelted outer layers. A state's shares are as our DFT code divides it among the atoms, and another division would give other shares.\nEnergy to take in a cation from TeO₂ (space group 61, relaxed in r²SCAN in VASP) and UO₃ (space group 19, relaxed in r²SCAN in VASP): +0.14 ± 0.04 eV. It includes what the fast quench leaves in the glass.\nr²SCAN's root mean square force on the melted atoms was 0.36 eV/Å before it relaxed them. The largest force left in a cell has a median of 0.12 eV/Å, and is at most 2.61.", "run_times": ["melt and quench of 2 cells with the learned potential PET-MAD, 64 runs (174 atoms): 2,227 to 6,177 s each on 4 vCPUs (AMD EPYC, Intel Xeon).", "r²SCAN relaxation in our DFT code, 127 runs (174 atoms): 573 to 6,241 s each on 16 vCPUs (AMD EPYC, Intel Xeon).", "HSE06 single point in our DFT code, 4 runs (174 atoms): 844 to 1,177 s each on 16 vCPUs (AMD EPYC)."]}